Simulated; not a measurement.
{"formula": "CaSn3Se4", "space_group": "Pm", "property": "spin–orbit splittings at the band edges", "method": {"name": "r²SCAN with spin–orbit coupling", "program": "dft", "known_error": "In our tests on 11 semiconductors with no atom heavier than tellurium, r²SCAN's split-off energies were typically 5% under the measured ones (in Carrier and Wei, arXiv:cond-mat/0403409), while its gaps are usually too narrow, and its spin splittings have had only one test against measurement (Sakano et al., arXiv:1205.3005)."}, "notes": ["The bands, and so the gap, were made self-consistent with spin–orbit coupling, with no atom moved.", "Coordinates of k are in the reciprocal axes of the conventional cell."], "caution": "The crystal's structure or ground state is in some doubt; see the notes after the results.", "structure": {"cell": {"a": 4.314, "b": 4.197, "c": 11.948, "beta": 96.36}, "sites": [["Ca", "1a", 0, 0, 0], ["Sn", "1a", 0.1027, 0, 0.5094], ["Sn", "1b", 0.4648, 0.5, 0.7503], ["Sn", "1b", 0.5771, 0.5, 0.2527], ["Se", "1a", 0.1198, 0, 0.2547], ["Se", "1a", 0.8923, 0, 0.7557], ["Se", "1b", 0.4962, 0.5, 0.9849], ["Se", "1b", 0.6787, 0.5, 0.4835]], "relaxed_in": "r²SCAN+rVV10", "starting_structure": "a calculated one from the Open Quantum Materials Database"}, "values": {"r²SCAN_gap_without_the_coupling_eV": 0.49, "r²SCAN_gap_with_the_coupling_eV": 0.42, "valence_top_at": "near k = (0.44, 0, −0.31)", "conduction_bottom_at": "near k = (0, 0.41, 0)", "valence_spin_splitting_meV": 9, "conduction_spin_splitting_meV": 88}, "ground_state": {"method": "r²SCAN+rVV10", "program": "dft", "energy_above_hull_meV_per_atom": 43, "magnetic_order": "none"}, "notes_on_the_results": {"notes": ["Without the coupling, neither edge is a threefold level that lies clear of the other bands, so no split-off energy is given.", "Spins at the valence edge: the band's two branches lie 9.0 meV apart. The edge lies 0.127 Å⁻¹ from the zone-boundary point k = (0.5, 0, −0.5), where time reversal makes them meet, and 119 meV higher than the band there. That is more than the splitting, so the edge has been moved by something else, and no linear coefficient describes it. Close to that point the band's branches part by 2αk, with α of 0.64 eV Å roughly along [2 0 1], 0.28 along [0 1 0], and next to nothing at right angles to both, which doesn't count as the edge's.", "Spins at the conduction edge: the band's two branches lie 88 meV apart. The edge lies 0.140 Å⁻¹ from the zone-boundary point k = (0, 0.5, 0), where time reversal makes them meet, and 321 meV lower than the band there. That is more than the splitting, so the edge has been moved by something else, and no linear coefficient describes it. Close to that point the band's branches part by 2αk, with α of 1.77 eV Å along [0 1 0], 0.55 roughly along [1 0 0], and next to nothing at right angles to both, which doesn't count as the edge's.", "The remaining notes are on the crystal's structure and ground state.", "In r²SCAN+rVV10, a gap as narrow as this crystal's is often half the real one, or less."]}, "run_times": {"this_property": ["r²SCAN single point, 2 runs (8 atoms): 11 s (50 k-points) and 23 s (168 k-points) on 4 vCPUs (AMD EPYC).", "r²SCAN single point with band energies (8 atoms, 100 k-points, bands at 192 k-points): 14 s on 16 vCPUs (AMD EPYC).", "r²SCAN single point with band energies, 2 runs (8 atoms, 100 k-points): 30 s (bands at 55 k-points) and 31 s (bands at 49 k-points) on 4 vCPUs (AMD EPYC).", "r²SCAN+SOC single point with band energies (8 atoms, 80 k-points, with a search for the band edges over many further k-points): 42 s on 16 vCPUs (AMD EPYC).", "Together these used 21 vCPU-minutes."]}}